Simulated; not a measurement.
{"material": "amorphous SiO₂/largely crystalline HfO₂ with an oxide layer of 75% Li and 25% Mo", "family": "dipole layers between amorphous silica and largely crystalline hafnia", "design": {"dopant": "Mo", "codopant": "Li", "share": 75}, "added_cations_1e14_per_cm2": {"Li": 5.44, "Mo": 1.81}, "method": "Learned potentials made this structure. NEP89 quenched the two films, and PET-MAD relaxed them, and then, with every mass set to 25 u, melted the middle of the stack at 5000 K, held it at 3200 K for 4.5 ps, cooled it to 1400 K in 9 ps and then to 100 K, and relaxed it. r²SCAN at 500 eV (PAW, Γ point, dipole correction) then relaxed it for up to 12 steps, towards 0.12 eV/Å. Atoms tagged 0 stayed where the potentials put them, and those tagged 2 moved as one body. The undoped stacks' and crystalline oxides' values were calculated beforehand in the DFT code, with the same PAW files. A threshold shift is the vacuum step of a blank, which is the same stack with a layer of HfO₂, less this stack's.", "check_against_measurements": "This method missed its check: for six elements, differences between mean shifts were 0.32 V off, where 0.25 was allowed and predicting no change gives 0.44. That supports a large change's direction, and not its size. The other quantities are unchecked. No measured shift was compared for Li. No measured shift was compared for Mo.", "limits": "There is no silicon channel, gate metal or fixed charge, and the layer was put at the interface by hand. The potentials have no explicit long-range electrostatics. PET-MAD's energies favour large dipoles more than r²SCAN's do, so it probably exaggerates differences between layers. The slab's free faces can set its gap. The melt's height is fixed by an assumed volume for each oxide, which the added thickness mostly repeats.", "note": "This is one small glass. Its step scatters from glass to glass by 0.6 to 1.2 V, depending on the layer, so only the mean of many is a prediction. A state's shares are as the DFT code divides it among the atoms, and another division would give other shares.", "zero_of_the_shifts": "The blank only adds HfO₂ to HfO₂, which should shift nothing, yet its vacuum step lies 0.26 ± 0.05 V from that of the stack with no layer, for an unknown cause. So the zero of these shifts is unsure by about that much, and those from the blank were mostly more negative than the measured ones.", "threshold_shift_of_all_cells_V": {"mean": -0.818, "standard_error": 0.082, "cells": 128, "mean_from_the_stack_with_no_layer": -0.553}, "r2SCAN": {"vacuum_step_hafnia_less_silica_eV": 0.56, "slab_gap_eV": 2.357, "highest_filled_state_shares": {"O": 0.95, "Si": 0.0, "Hf": 0.05, "Mo": 0.0, "Li": 0.0}, "lowest_empty_state_shares": {"O": 0.37, "Si": 0.01, "Hf": 0.04, "Mo": 0.58, "Li": 0.0}, "threshold_shift_V": -1.988, "largest_force_left_eV_per_angstrom": 0.079, "dopants": {"Li": {"effective_coordination_number": 3.16, "oxygen_bond_angstrom": 1.938, "share_of_its_oxygens_on_Si": 0.71, "share_of_its_oxygens_on_Hf": 0.47}, "Mo": {"effective_coordination_number": 4.32, "oxygen_bond_angstrom": 1.825, "share_of_its_oxygens_on_Si": 0.2, "share_of_its_oxygens_on_Hf": 0.8}}, "Si_O_Si_bridges": 42, "oxygens_on_one_Si": 12, "O_O_bonds": 0}, "structure_from_the_learned_potentials": {"cell_angstrom": [10.5, 10.5, 28.0], "elements": "O Si Si Si O O O Si O O O Si Si O Si O Si Si Si O Si O O Si O O O Si Si O O O O O Si O O Si O O Si O O O O Si O O Si O O O O Si O Si O O O Si Si O O Si O O O O O O O O O O O O O O O Hf O O O Hf O O O Hf O O Hf O Hf O O O O Hf O O O Hf O O Hf O O Hf Hf Hf O O O Hf O Hf O O O O O Hf Hf Hf Hf O O O Hf Hf O O Hf O O O Hf Hf Hf O Hf O O O O O O Mo Li Li Li O O Li O Mo O O Li O Li", "tags": "00111100000110111001000110100110001110100111110011010100111110001101111012212111111212121221211121122221122121122121221212122111122212221121222111111111111111111", "positions_angstrom": [[3.377, 3.662, 5.8], [4.443, 4.417, 6.784], [7.359, 6.84, 8.844], [2.661, 3.716, 12.167], [5.536, 6.101, 11.685], [1.241, 9.076, 12.086], [4.053, 10.207, 8.249], [3.452, 9.07, 7.246], [10.32, 10.194, 5.614], [0.429, 7.787, 6.897], [9.6, 4.135, 7.112], [2.849, 9.54, 12.169], [4.154, 0.289, 9.787], [0.727, 4.237, 5.156], [1.562, 6.154, 13.561], [4.517, 1.83, 9.554], [0.548, 7.821, 11.322], [1.226, 7.245, 8.245], [0.24, 4.218, 8.23], [2.032, 7.471, 14.27], [5.361, 7.169, 6.728], [0.87, 9.965, 8.069], [9.397, 2.346, 5.123], [8.62, 9.108, 10.363], [0.65, 1.523, 9.838], [4.699, 8.564, 6.342], [3.796, 8.278, 12.084], [9.644, 3.925, 5.525], [10.428, 0.563, 8.744], [3.004, 10.36, 13.56], [9.235, 10.39, 9.586], [4.219, 6.012, 6.661], [7.773, 5.666, 7.756], [6.551, 6.678, 5.736], [0.128, 2.792, 10.702], [7.524, 4.215, 12.151], [9.928, 3.774, 9.55], [0.819, 9.331, 6.568], [2.715, 5.118, 13.004], [2.749, 7.837, 8.084], [1.814, 3.294, 6.003], [8.138, 8.218, 9.075], [1.292, 3.68, 11.287], [2.735, 2.419, 13.06], [5.795, 5.918, 16.79], [5.281, 7.1, 15.723], [6.019, 4.172, 6.391], [0.948, 5.666, 8.342], [6.486, 0.248, 11.762], [5.437, 10.225, 10.624], [9.992, 1.498, 7.49], [9.487, 8.174, 11.316], [1.41, 1.772, 5.593], [4.617, 3.408, 9.732], [2.364, 9.515, 6.118], [7.235, 5.285, 6.246], [4.705, 5.996, 14.67], [3.809, 3.856, 11.028], [0.875, 7.737, 9.738], [8.022, 2.689, 12.392], [6.593, 5.1, 11.153], [4.112, 3.984, 8.309], [5.928, 7.349, 8.256], [10.37, 1.303, 5.909], [7.621, 5.964, 10.175], [7.045, 1.74, 11.479], [1.483, 3.366, 7.601], [7.583, 9.604, 11.486], [2.93, 10.476, 10.774], [8.088, 2.194, 13.919], [6.132, 3.987, 9.966], [8.346, 4.826, 5.13], [1.72, 3.401, 18.271], [3.328, 5.283, 21.06], [10.327, 0.032, 21.056], [0.274, 6.108, 16.977], [6.827, 7.81, 20.869], [2.933, 3.318, 15.562], [0.661, 5.278, 14.639], [0.005, 7.382, 18.64], [7.191, 4.395, 18.583], [2.763, 1.008, 16.9], [6.979, 8.489, 17.942], [10.328, 3.809, 22.445], [6.474, 8.039, 15.207], [8.576, 2.515, 22.817], [9.88, 3.644, 17.155], [1.578, 1.146, 21.339], [5.5, 2.732, 14.849], [5.077, 7.768, 22.825], [3.328, 3.807, 22.442], [1.207, 10.171, 15.366], [5.079, 1.144, 21.339], [5.27, 0.247, 15.96], [1.611, 6.328, 19.25], [9.859, 8.88, 17.41], [3.326, 2.556, 20.856], [3.271, 7.02, 18.209], [1.856, 8.558, 18.14], [1.582, 4.955, 22.876], [3.328, 0.029, 21.053], [8.578, 6.401, 21.356], [1.577, 2.515, 22.81], [6.045, 0.297, 13.329], [1.375, 4.26, 16.46], [8.578, 10.212, 22.873], [10.328, 5.285, 21.064], [6.893, 6.346, 18.48], [10.327, 9.064, 22.452], [1.086, 10.229, 17.31], [3.024, 5.439, 16.962], [5.078, 2.514, 22.811], [10.32, 2.56, 20.858], [9.175, 2.295, 15.742], [5.078, 4.954, 22.875], [8.0, 8.758, 16.325], [10.319, 7.812, 20.87], [8.575, 7.769, 22.831], [8.759, 6.595, 19.282], [6.826, 2.558, 20.857], [4.771, 3.274, 17.71], [8.577, 1.148, 21.342], [6.702, 2.548, 18.596], [5.08, 6.396, 21.353], [6.829, 3.807, 22.444], [8.495, 1.655, 19.229], [8.251, 6.6, 16.784], [10.082, 1.109, 17.204], [2.298, 1.409, 14.772], [3.328, 9.063, 22.448], [6.83, 5.283, 21.061], [1.579, 10.21, 22.87], [10.361, 2.406, 18.731], [5.077, 10.21, 22.871], [1.575, 7.768, 22.823], [8.58, 4.956, 22.877], [4.607, 4.337, 15.951], [3.331, 2.08, 18.518], [6.828, 9.062, 22.451], [1.437, 1.042, 19.158], [1.578, 6.398, 21.353], [6.829, 0.03, 21.056], [3.326, 7.808, 20.868], [4.993, 6.596, 19.216], [7.258, 2.204, 16.637], [9.37, 7.532, 14.683], [0.587, 2.469, 15.086], [6.351, 1.135, 15.03], [4.209, 6.533, 12.913], [5.238, 7.876, 11.162], [7.983, 4.152, 9.087], [4.104, 7.924, 16.514], [8.003, 0.148, 15.483], [3.042, 8.811, 15.009], [9.509, 2.461, 11.776], [9.449, 6.003, 15.574], [8.657, 4.556, 14.997], [5.11, 1.254, 19.22], [6.622, 9.287, 19.521], [0.717, 6.474, 12.18], [0.715, 8.819, 14.128]]}, "structure_after_r2SCAN": {"cell_angstrom": [10.5, 10.5, 28.0], "elements": "O Si Si Si O O O Si O O O Si Si O Si O Si Si Si O Si O O Si O O O Si Si O O O O O Si O O Si O O Si O O O O Si O O Si O O O O Si O Si O O O Si Si O O Si O O O O O O O O O O O O O O O Hf O O O Hf O O O Hf O O Hf O Hf O O O O Hf O O O Hf O O Hf O O Hf Hf Hf O O O Hf O Hf O O O O O Hf Hf Hf Hf O O O Hf Hf O O Hf O O O Hf Hf Hf O Hf O O O O O O Mo Li Li Li O O Li O Mo O O Li O Li", "tags": "00111100000110111001000110100110001110100111110011010100111110001101111012212111111212121221211121122221122121122121221212122111122212221121222111111111111111111", "positions_angstrom": [[3.377, 3.662, 5.8], [4.443, 4.417, 6.784], [7.358, 6.835, 8.84], [2.629, 3.656, 12.109], [5.542, 6.108, 11.651], [1.174, 9.047, 12.049], [4.053, 10.207, 8.249], [3.452, 9.07, 7.246], [10.32, 10.194, 5.614], [0.429, 7.787, 6.897], [9.6, 4.135, 7.112], [2.792, 9.462, 12.106], [4.122, 0.274, 9.784], [0.727, 4.237, 5.156], [1.485, 6.062, 13.488], [4.503, 1.814, 9.564], [0.502, 7.785, 11.291], [1.226, 7.245, 8.245], [0.24, 4.218, 8.23], [1.929, 7.377, 14.212], [5.361, 7.169, 6.728], [0.87, 9.965, 8.069], [9.397, 2.346, 5.123], [8.612, 9.094, 10.326], [0.648, 1.518, 9.831], [4.699, 8.564, 6.342], [3.675, 8.164, 11.939], [9.644, 3.925, 5.525], [10.428, 0.563, 8.744], [3.012, 10.258, 13.491], [9.227, 10.385, 9.567], [4.219, 6.012, 6.661], [7.773, 5.666, 7.756], [6.551, 6.678, 5.736], [0.095, 2.782, 10.681], [7.49, 4.17, 12.105], [9.898, 3.756, 9.524], [0.819, 9.331, 6.568], [2.656, 5.049, 12.944], [2.749, 7.837, 8.084], [1.814, 3.294, 6.003], [8.155, 8.207, 9.026], [1.269, 3.679, 11.218], [2.697, 2.32, 12.934], [5.723, 5.756, 16.618], [5.183, 6.948, 15.582], [6.019, 4.172, 6.391], [0.948, 5.666, 8.342], [6.449, 0.216, 11.694], [5.4, 10.161, 10.578], [9.992, 1.498, 7.49], [9.441, 8.131, 11.279], [1.41, 1.772, 5.593], [4.616, 3.394, 9.724], [2.364, 9.515, 6.118], [7.235, 5.285, 6.246], [4.585, 5.858, 14.534], [3.804, 3.858, 11.006], [0.84, 7.755, 9.711], [7.962, 2.634, 12.316], [6.584, 5.094, 11.126], [4.112, 3.984, 8.309], [5.928, 7.349, 8.256], [10.37, 1.303, 5.909], [7.628, 5.957, 10.164], [7.0, 1.702, 11.367], [1.483, 3.366, 7.601], [7.557, 9.583, 11.425], [2.882, 10.438, 10.734], [7.978, 2.074, 13.808], [6.128, 3.988, 9.926], [8.346, 4.826, 5.13], [1.622, 3.238, 18.133], [3.214, 5.081, 20.864], [10.212, -0.17, 20.86], [0.17, 6.01, 16.783], [6.712, 7.608, 20.673], [2.804, 3.212, 15.432], [0.57, 5.138, 14.494], [-0.109, 7.246, 18.472], [7.099, 4.205, 18.39], [2.652, 0.872, 16.729], [6.878, 8.311, 17.761], [10.213, 3.607, 22.249], [6.366, 7.883, 15.031], [8.461, 2.314, 22.621], [9.802, 3.532, 17.017], [1.463, 0.944, 21.143], [5.39, 2.603, 14.736], [4.962, 7.566, 22.629], [3.214, 3.606, 22.246], [1.102, 10.052, 15.199], [4.964, 0.943, 21.143], [5.159, 0.109, 15.856], [1.482, 6.159, 19.056], [9.745, 8.744, 17.234], [3.211, 2.355, 20.66], [3.163, 6.909, 18.093], [1.738, 8.426, 17.994], [1.467, 4.754, 22.68], [3.213, -0.172, 20.857], [8.463, 6.199, 21.16], [1.462, 2.313, 22.614], [5.959, 0.218, 13.225], [1.294, 4.178, 16.377], [8.463, 10.01, 22.677], [10.214, 5.083, 20.868], [6.796, 6.158, 18.316], [10.212, 8.863, 22.256], [0.958, 10.083, 17.14], [2.929, 5.317, 16.847], [4.963, 2.312, 22.615], [10.205, 2.359, 20.662], [9.105, 2.226, 15.585], [4.963, 4.752, 22.679], [7.887, 8.6, 16.147], [10.204, 7.61, 20.674], [8.46, 7.567, 22.635], [8.669, 6.4, 19.086], [6.712, 2.356, 20.661], [4.66, 3.122, 17.565], [8.462, 0.946, 21.146], [6.599, 2.367, 18.439], [4.965, 6.195, 21.157], [6.714, 3.606, 22.248], [8.389, 1.458, 19.036], [8.147, 6.42, 16.6], [9.985, 0.991, 17.011], [2.203, 1.297, 14.655], [3.213, 8.862, 22.252], [6.715, 5.082, 20.865], [1.464, 10.009, 22.674], [10.255, 2.245, 18.557], [4.962, 10.008, 22.675], [1.46, 7.567, 22.627], [8.465, 4.754, 22.681], [4.504, 4.191, 15.809], [3.234, 1.918, 18.357], [6.713, 8.861, 22.255], [1.319, 0.862, 18.972], [1.463, 6.196, 21.157], [6.714, -0.172, 20.86], [3.211, 7.606, 20.672], [4.89, 6.402, 19.037], [7.177, 2.051, 16.48], [9.268, 7.417, 14.486], [0.467, 2.313, 14.866], [6.257, 1.006, 14.958], [4.117, 6.437, 12.791], [5.276, 7.912, 11.247], [7.976, 4.139, 9.08], [4.03, 7.775, 16.4], [7.877, -0.02, 15.337], [2.962, 8.717, 14.945], [9.467, 2.43, 11.733], [9.352, 5.892, 15.384], [8.597, 4.423, 14.804], [4.998, 1.058, 19.029], [6.481, 9.114, 19.324], [0.67, 6.411, 12.093], [0.554, 8.679, 14.072]]}, "run_times": ["melt and quench of 2 cells with the learned potential PET-MAD, 64 runs (161 atoms): 2,026 to 5,312 s each on 4 vCPUs (AMD EPYC, Intel Xeon).", "r²SCAN relaxation, 128 runs (161 atoms): 101 to 1,311 s each on 16 vCPUs (AMD EPYC, Intel Xeon).", "HSE06 single point, 4 runs (161 atoms): 416 to 1,036 s each on 16 vCPUs (AMD EPYC, Intel Xeon)."]}